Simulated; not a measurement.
{"formula": "YNiGa2", "space_group": "Cmcm", "property": "dilute substitutional solute", "of": {"solute": "Al"}, "method": {"name": "r²SCAN supercell, relaxed in a fixed cell and corrected for its strain", "program": "dft", "known_error": "In pure non-magnetic metals, plain r²SCAN missed 22 measured heats of solution by 0.13 eV on average and up to 0.5, 32 changes of volume by 0.6 Å³ and up to 3.8, with transition metals' the worst, and 18 bindings with a vacancy by 0.07 eV and up to 0.2, and all three heats at saturation were 0.3 to 0.7 eV too high; no compound was checked."}, "notes": ["One atom of Al took the place of one of Ga or Ni or Y in a supercell of 48 atoms that repeats every 10.2 Å, and the atoms were relaxed in the fixed cell. Each of three unlike sites was calculated.", "The remaining notes are on the crystal's structure and ground state.", "A real form can lie above another if it is made at high pressure or temperature. DFT can also misrank two forms, as r²SCAN puts rutile above anatase, and hcp Co above bcc."], "values": {"replaces": "Ga", "heat_of_solution_from_its_element_eV": -0.78, "chemical_potential_of_the_replaced_atom_for_that_heat_from_its_element_eV": -0.81, "heat_of_solution_at_saturation_eV": 0.24, "change_of_volume_Å3_per_solute_atom": 0.9}, "structure": {"cell": {"a": 4.063, "b": 10.183, "c": 6.628}, "sites": [["Y", "4c", 0, 0.0684, 0.25], ["Ni", "4c", 0, 0.7879, 0.25], ["Ga", "8f", 0, 0.3504, 0.0551]], "relaxed_in": "r²SCAN", "starting_structure": "a measured one from the Crystallography Open Database"}, "ground_state": {"method": "r²SCAN", "program": "dft", "energy_above_hull_meV_per_atom": 14, "magnetic_order": "none"}, "notes_on_the_results": {"notes": ["Its heat of solution on Ga is −0.78 eV, counted from fcc Al (space group Fm-3m), so dissolving it gives off heat. That is for the growth of the host that favours the solute most, with a chemical potential, counted from the element at 0 K, of −0.81 eV for Ga, in equilibrium with solid YNiGa from the Materials Project. The heat would be 0.31 eV on Ni and 0.64 eV on Y, in the growth that favours each. So those differences needn't be site preferences. The Al prefers the site of Ga to that of Ni by 1.22 eV where the host is grown poorest in Ga, the site of Ga to that of Ni by 0.96 eV where it is poorest in Ni, and the site of Ga to that of Ni by 0.75 eV where it is poorest in Y. At saturation the heat on Ga is 0.24 eV, with chemical potentials, counted from the elements at 0 K, of −0.89 eV for Al and −0.68 eV for Ga, in equilibrium with solid Y₂NiGa₃ (structure by analogy) and solid NiAl from the Materials Project. That heat depends on how stable solid Y₂NiGa₃ really is, for which only a predicted structure was used. The higher the heat at saturation, the less dissolves.", "With the Al on Ga, relaxing moves the nearest atoms: 3 Ni by under 0.01 Å on average; 1 Ga by 0.01 Å outwards. The Al ends 0.08 Å off the site, and as nearest neighbours has 3 Ni at 2.46 Å and 3 Ga at 2.59 to 2.89 Å. By the cell's stress and the host's bulk modulus, each atom of Al would swell the crystal by 0.9 Å³, or 5% of a mean atom's volume. This state has no moments, and no run started with one on the solute.", "On Ni the Al would change the volume by +7.5 Å³, and has 6 Ga at 2.60 to 2.64 Å and 3 Y at 2.95 to 3.08 Å. On Y it would change the volume by −9.6 Å³, and has 3 Ni at 2.53 to 2.92 Å and 10 Ga at 2.93 to 3.30 Å.", "No site between the atoms was calculated. Each cell was relaxed again after the Al had been pushed 0.3 Å off its place, so that no symmetry could hold it. That gained no more than 0.02 eV. A lower form may still have been missed. Zero-point motion and the entropy of vibrations are left out.", "The remaining notes are on the crystal's structure and ground state.", "The crystal lies 14 meV per atom above another structure of this formula, one built by analogy with a form of SmNiGa₂, in space group Cmmm."]}, "run_times": {"this_property": ["Choice of a supercell: 3 s on 16 vCPUs (AMD EPYC).", "r²SCAN single point, 9 runs: from 27 s (8 atoms, 1,152 k-points) to 4.2 min (48 atoms, 192 k-points) on 16 vCPUs, summing to 14 min.", "r²SCAN relaxation in a fixed cell, 9 runs (48 atoms, 3×3×3 k-mesh): from 33 s to 77 s (both of those: 5 steps) on 16 vCPUs (AMD EPYC), summing to 7.5 min.", "Together these used 5.8 vCPU-hours.", "Its runs, timed or not, include those on the perfect crystal, but not any shared ones behind its elements' energies and its competing phases."]}}